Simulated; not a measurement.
{"title": "On fluorinated bixbyite In₂O₃(111), with 3.4 F per nm², In(CH₃)₃ hands one CH₃ to one In atom, and leaves with one of the surface's halogen atoms", "sort": "barrier of a ligand exchange", "process": "A model of a step in thermal atomic layer etching. Materials and reagents are varied systematically, so this pair needn't be a known or workable etch.", "equation": "F* + In(CH₃)₃ → CH₃* + InF(CH₃)₂", "notation": "A star marks what is bound to the surface. Each gas is the one written molecule, though some would condense or form dimers, as those of Al and Ga do strongly.", "surface": "fluorinated bixbyite In₂O₃(111), with 3.4 F per nm². The reacting atom is one of the top In atoms, chosen for its bonds to F. It starts with 3 O and 3 F as neighbours, of which no F is terminal. Only paths that hand the ligand to that atom were searched.", "series": [{"series": "On fluorides and fluorinated surfaces, In(CH₃)₃ hands one CH₃ to a metal atom, and leaves with one of the surface's halogen atoms", "what_changes": "the surface", "here": "fluorinated bixbyite In₂O₃(111), with 3.4 F per nm²"}, {"series": "On fluorinated bixbyite In₂O₃(111), with 3.4 F per nm², a reagent hands one CH₃ to one In atom, and leaves with one of the surface's halogen atoms", "what_changes": "the reagent", "here": "In(CH₃)₃"}, {"series": "On fluorinated bixbyite In₂O₃(111), with 3.4 F per nm², M(CH₃)₃ hands one CH₃ to one In atom, and leaves with one of the surface's halogen atoms", "what_changes": "the central atom M", "here": "In"}], "method": {"slab": "The slab was cut from the bulk crystal, with 3 trilayers, of which the lowest is held. Some of the top layer's O were each exchanged for two F, at places that were sought with the learned potential PET-MAD and ranked in r²SCAN+rVV10. Its back has the same ending, which is held too. For this record DFT relaxed all but the 43 held atoms of the slab's 126 (In₄₈O₆₆F₁₂), in a periodic cell of 14.32 by 14.32 Å at 120° (1.78 nm²) that is 25 Å high.", "dft": "Plane-wave PAW DFT, with a cutoff of 570 eV (around which the plane waves fade out), a 2×2 mesh of k-points shifted from Γ by 0.5 and 0.5 of a step, Gaussian smearing of 0.02 eV and a dipole correction. Each gas is one molecule in a box, at the same cutoff. Structures were converged on r²SCAN+rVV10's own forces, to 0.03 eV/Å unless a doubt says otherwise, by our optimiser, in which a learned potential only chooses the next point. Each energy is then a single point with a search for lower electronic states, magnetic ones included. The values in HSE06-D3(BJ), rev-vdW-DF2 and RPBE are such single points on r²SCAN+rVV10's structures, and not those methods' own minima or saddles. RPBE has no dispersion term, so can put a state that dispersion binds, as it does a large adsorbed molecule, far too high.", "search": "Paths were searched with the potential PET-MAD (PET-MAD-S 1.6, learned from r²SCAN without spin), with D3(BJ) added. From 36 choices of reacting atoms it relaxed 195 poses with the bonds half made, tried to climb from 36 of them to saddles, and drove the bonds from 20 other starts, and found 19 paths, repeats included. The choices were of these sorts: In goes to a bridging F of the same In atom; In goes to a bridging F that isn't bonded to that In atom. 4 of the lowest paths were then tried in DFT. The record gives one that runs downhill from the gas if there is one, and otherwise the lowest, preferring those without side reactions. Each saddle has a negative curvature in DFT, and was followed down on both sides. A lower path, or another reaction altogether, may exist. Any barrier between the gas and the path's start wasn't searched for in DFT. Where a path's products lie above its saddle, it was ranked mostly by their energy in the potential. The potential also searched for deeper bound states, from about 30 starts in which the ligand had already passed. In r²SCAN+rVV10, none had a rise to the products over 0.1 eV above the path's largest.", "zero_point_terms": "They are harmonic, from the vibrations of 9 atoms at and around the reacting bonds, with all the others held. None is given for a value whose free molecule isn't wholly among those atoms.", "warnings": "The optimiser's points go through the program's interface for dynamics, which can warn of a trajectory's energy whenever the search jumps to an unrelated structure. A real change of electronic state at a given structure shows against its single point, and is then listed as a doubt."}, "known_errors": ["This sort missed our check against the temperatures at which chlorosilanes begin to exchange Cl for F on fluoride powders, which tests only an order. Over 14 cases, the path's highest point over the free reagent in r²SCAN+rVV10 put 16 of 22 like pairs (73%) in the measured order, where the mark was 75% and chance gives 50%. No other reagent or sort of surface was tested. Si(CH₃)₄, which doesn't react, lay above SiCl₄ on 5 of the 5 fluorides that have both values, where the mark was 5 of 6. No single step's measured barrier was found.", "A search with twice the effort and another seed led DFT to a highest saddle or a product over 0.1 eV lower in 8 of 28 repeated cases (by up to 1.19 eV), and to another sort of outcome in 3. On bare oxides alone, it found a lower one in 4 of 7. A finer k-mesh changed 14 cases' energies by 0.003 eV on average (0.4% of their mean size), and by at most 0.01.", "Molecules and crystals passed our check of the changes between like cases, against measured or tabulated enthalpies, which include the vibrations that these energies lack. r²SCAN+rVV10's mean errors, with their shares of the enthalpies' mean size, were 0.17 eV (5%) for 19 sublimations of halides, 0.10 eV (9%) for 13 gaseous dimers and adducts, 0.31 eV (33%) for 9 gas reactions that each exchange two to four F for Cl (half of it from InF₃ alone) and 0.33 eV (35%) for 4 reactions that form gaseous acetylacetonates. In the first two groups its values mostly lie above the enthalpies. On r²SCAN+rVV10's structures the four shares were 4, 8, 50 and 52% in HSE06-D3(BJ); 11, 10, 39 and 46% in rev-vdW-DF2; 43, 42, 41 and 53% in RPBE; 4, 5, 35 and 24% in ωB97M-V.", "Energies are electronic ones, extrapolated to no smearing, with no zero-point, thermal or entropy terms and no spin–orbit coupling. They hold for this slab and coverage, and the slab's size wasn't varied for this case."], "doubts": ["Some of these results are doubtful; see the notes after them."], "reacting_bonds": {"site_and_mechanism": "In goes to a bridging F of the same In atom", "bonds_to_form": ["C136–In102", "In127–F121"], "bonds_to_break": ["In127–C136"], "bonds_free_to_break_or_stay": ["F121–In100", "F121–In102", "F121–In109"]}, "outcome": "One saddle was found on the path. The step's largest rise is from the path's end to the products apart.", "values": [{"quantity": "barrier", "definition": "The energy of the saddle less that of the adsorbed complex. The path itself starts 0.51 eV above the latter, and no barrier between those two was calculated.", "eV": {"r²SCAN+rVV10": 0.99, "HSE06-D3(BJ)": 1.0, "rev-vdW-DF2": 0.87, "RPBE": 0.74}, "agreement": "The slab's 3 methods with dispersion span 0.13 eV, or 13% of r²SCAN+rVV10's value.", "zero_point_term_to_add_eV": {"r²SCAN+rVV10": 0.01}}, {"quantity": "saddle's energy from the gas", "definition": "The energy of the saddle less that of the reactants apart. It's negative where the saddle lies below the gas's level.", "eV": {"r²SCAN+rVV10": -0.25, "HSE06-D3(BJ)": -0.24, "rev-vdW-DF2": -0.04, "RPBE": 0.95}, "agreement": "The slab's 3 methods with dispersion agree on the sign, and span 0.21 eV, or 84% of r²SCAN+rVV10's value. RPBE, without dispersion, has the opposite sign to r²SCAN+rVV10."}, {"quantity": "reverse barrier", "definition": "The energy of the saddle less that of the path's end.", "eV": {"r²SCAN+rVV10": 1.36, "HSE06-D3(BJ)": 1.48, "rev-vdW-DF2": 1.27, "RPBE": 1.25}, "agreement": "The slab's 3 methods with dispersion span 0.21 eV, or 15% of r²SCAN+rVV10's value.", "zero_point_term_to_add_eV": {"r²SCAN+rVV10": -0.02}}, {"quantity": "largest rise", "definition": "Each method's own largest rise from one state to a later one, between the reactants and the products, among the states that it calculated. In r²SCAN+rVV10 it's from the path's end to the products apart.", "eV": {"r²SCAN+rVV10": 2.32, "HSE06-D3(BJ)": 2.35, "rev-vdW-DF2": 1.87, "RPBE": 0.99}, "agreement": "The slab's 3 methods with dispersion span 0.48 eV, or 21% of r²SCAN+rVV10's value."}, {"quantity": "adsorption energy", "definition": "The energy of the adsorbed complex less that of the reactants apart. It's negative where the gas binds. That state is a chemically bound adduct, with In127–F126 formed. Only places near the reacting sites were searched.", "eV": {"r²SCAN+rVV10": -1.24, "HSE06-D3(BJ)": -1.24, "rev-vdW-DF2": -0.91, "RPBE": 0.21}, "agreement": "The slab's 3 methods with dispersion agree on the sign, and span 0.33 eV, or 27% of r²SCAN+rVV10's value. RPBE, without dispersion, has the opposite sign to r²SCAN+rVV10."}, {"quantity": "reaction energy", "definition": "The energy of the products apart less that of the reactants apart. It's negative where the step releases energy. The surface after was relaxed from this path's end, and may not be in its lowest form.", "eV": {"r²SCAN+rVV10": 0.71, "HSE06-D3(BJ)": 0.63, "rev-vdW-DF2": 0.56, "RPBE": 0.7}, "agreement": "The slab's 3 methods with dispersion agree on the sign, and span 0.15 eV, or 21% of r²SCAN+rVV10's value. RPBE, without dispersion, has the same sign as r²SCAN+rVV10."}, {"quantity": "reaction energy before anything leaves", "definition": "The energy of the path's end less that of the reactants apart.", "eV": {"r²SCAN+rVV10": -1.61, "HSE06-D3(BJ)": -1.72, "rev-vdW-DF2": -1.31, "RPBE": -0.29}, "agreement": "The slab's 3 methods with dispersion agree on the sign, and span 0.41 eV, or 25% of r²SCAN+rVV10's value. RPBE, without dispersion, has the same sign as r²SCAN+rVV10."}, {"quantity": "desorption energy of what leaves", "definition": "The energy of the products apart less that of the path's end. It includes the surface's relaxation afterwards, and no barrier to it was searched for.", "eV": {"r²SCAN+rVV10": 2.32, "HSE06-D3(BJ)": 2.35, "rev-vdW-DF2": 1.87, "RPBE": 0.99}, "agreement": "The slab's 3 methods with dispersion agree on the sign, and span 0.48 eV, or 21% of r²SCAN+rVV10's value. RPBE, without dispersion, has the same sign as r²SCAN+rVV10."}], "rate_constants": {"about": "log₁₀ of rates in s⁻¹ over one saddle at one site, by harmonic transition-state theory. Each takes its method's energies, and r²SCAN+rVV10's quantum vibrations of the atoms that the zero-point terms cover, with those under 50 cm⁻¹ raised to that. The spread is that of the methods with dispersion. It isn't the whole error, since tunnelling, other paths, anharmonic motion and the other atoms' entropy are left out. None is given where a barrier is too low for the theory, or from a molecule that the method binds by under 3kT. They haven't been checked against measurements, and aren't rates of growth or etching.", "tables": [{"of": "From the adsorbed complex over the saddle. The molecule can desorb instead, so this doesn't rank gases by how readily they react. The products lie above this saddle, so the whole step can be far slower.", "rates": [{"celsius": 150, "log10_per_second": {"r²SCAN+rVV10": 0.7, "HSE06-D3(BJ)": 0.6, "rev-vdW-DF2": 2.2, "RPBE": null}, "spread_in_decades": 1.6}, {"celsius": 250, "log10_per_second": {"r²SCAN+rVV10": 3.0, "HSE06-D3(BJ)": 2.9, "rev-vdW-DF2": 4.2, "RPBE": null}, "spread_in_decades": 1.3}, {"celsius": 350, "log10_per_second": {"r²SCAN+rVV10": 4.6, "HSE06-D3(BJ)": 4.5, "rev-vdW-DF2": 5.6, "RPBE": null}, "spread_in_decades": 1.1}]}, {"of": "Backwards from the path's end over the saddle. The molecule can desorb instead, so this doesn't rank gases by how readily they react.", "rates": [{"celsius": 150, "log10_per_second": {"r²SCAN+rVV10": -3.5, "HSE06-D3(BJ)": -4.9, "rev-vdW-DF2": -2.4, "RPBE": -2.1}, "spread_in_decades": 2.5}, {"celsius": 250, "log10_per_second": {"r²SCAN+rVV10": -0.4, "HSE06-D3(BJ)": -1.6, "rev-vdW-DF2": 0.4, "RPBE": 0.7}, "spread_in_decades": 2.0}, {"celsius": 350, "log10_per_second": {"r²SCAN+rVV10": 1.7, "HSE06-D3(BJ)": 0.7, "rev-vdW-DF2": 2.4, "RPBE": 2.6}, "spread_in_decades": 1.7}]}]}, "notes": ["The bond In127–F121 is already made at the path's start, so the reagent is chemically bound there, and any barrier to that bond's forming is unknown."], "states": {"about": "All of these are r²SCAN+rVV10's, unless a key names another method. An atom's number is its place in the cell, and a bonded neighbour is any atom within about 1.3 times the sum of the covalent radii, which at a saddle can be a mere contact. Energies count from the surface before the step, with any arriving gas far away. An imaginary wavenumber is from DFT's curvature along a direction that the optimiser's model gave, so its size is a lower limit. Stiff vibrations are the harmonic ones above 1300 cm⁻¹, of the atoms around the reacting bonds alone. A slab's gap and edges are those of the whole thin slab at its k-points, surface states and underside included, so they aren't the material's own. Those points omit Γ, so they can overstate even the slab's gap, and serve only to compare states. Where a molecule has no bound empty level, its LUMO is a state of its box. The dipole is the whole cell's, and is positive where its positive end is on top.", "in_order": [{"state": "the surface before the step", "is": "a minimum", "lengths_Å": {"F121–In100": 2.44, "F121–In102": 2.22, "F121–In109": 2.29}, "bonded_neighbours_Å": {"In100": "O118 2.11, O112 2.12, O77 2.21, O90 2.22, O86 2.25, F121 2.44", "In102": "O85 2.11, O86 2.11, O84 2.11, F122 2.22, F123 2.22, F121 2.22", "In109": "O87 2.08, O90 2.14, O119 2.15, O84 2.28, F125 2.20, F121 2.29", "F121": "In102 2.22, In109 2.29, In100 2.44"}, "bader_charges_e": {"In100": 1.95, "In102": 2.03, "In109": 2.01, "F121": -0.78}, "gap_eV": {"r²SCAN+rVV10": 1.99, "HSE06-D3(BJ)": 2.96}, "band_edges_from_the_vacuum_eV": {"r²SCAN+rVV10": {"highest_filled": -7.25, "lowest_empty": -5.26}, "HSE06-D3(BJ)": {"highest_filled": -7.94, "lowest_empty": -4.98}}, "dipole_e_Å": 0.04}, {"state": "the arriving gas", "is": "a molecule of InC₃H₉", "lengths_Å": {"In127–C136": 2.17}, "stiff_vibrations_per_cm": [1450, 1454, 3029, 3105, 3126], "bonded_neighbours_Å": {"In127": "C128 2.17, C132 2.17, C136 2.17", "C136": "H139 1.09, H137 1.09, H138 1.09, In127 2.17"}, "bader_charges_e": {"In127": 1.23, "C136": -0.38}, "homo_lumo_gap_eV": {"r²SCAN+rVV10": 4.75, "HSE06-D3(BJ)": 5.39}}, {"state": "the adsorbed complex", "is": "a minimum off the path, the lowest that was found with the gas whole, which may lie at another site", "energy_eV": -1.24, "lengths_Å": {"In127–C136": 2.4, "In127–F126": 2.19, "C136–In97": 2.49}, "stiff_vibrations_per_cm": [1435, 1450, 2960, 3010, 3104], "bonded_neighbours_Å": {"In97": "O113 2.12, O94 2.13, O95 2.24, O72 2.31, O92 2.31, C136 2.49", "F126": "In111 2.17, In127 2.19", "In127": "C132 2.14, C128 2.15, C136 2.40, F126 2.19", "C136": "H137 1.09, H139 1.10, H138 1.10, In127 2.40, In97 2.49"}, "bader_charges_e": {"In97": 1.87, "F126": -0.81, "In127": 1.36, "C136": -0.49, "sum over the atoms from the gas": 0.15}, "gap_eV": {"r²SCAN+rVV10": 1.74, "HSE06-D3(BJ)": 2.5}, "dipole_e_Å": 0.42, "other_bonds_since_the_reactants": "In97–C136 and F126–In127 formed, and In104–F126 parted"}, {"state": "the path's start", "is": "a minimum", "energy_eV": -0.74, "lengths_Å": {"C136–In102": 4.43, "In127–F121": 2.46, "In127–C136": 2.17, "F121–In100": 2.49, "F121–In102": 2.24, "F121–In109": 2.36}}, {"state": "the saddle", "is": "a saddle", "energy_eV": -0.25, "lengths_Å": {"C136–In102": 2.88, "In127–F121": 2.43, "In127–C136": 2.22, "F121–In100": 2.31, "F121–In102": 2.73, "F121–In109": 2.21}, "angles_deg": {"In127–C136–In102": 118, "F121–In102–C136": 57, "C136–In127–F121": 70, "In100–F121–In127": 125, "In102–F121–In127": 116, "In109–F121–In127": 118}, "imaginary_wavenumber_per_cm": 92, "stiff_vibrations_per_cm": [1419, 1459, 3009, 3122, 3153], "bonded_neighbours_Å": {"In100": "O112 2.11, O118 2.13, O77 2.19, O86 2.25, O90 2.28, F121 2.31", "In102": "O85 2.11, O86 2.11, O84 2.12, F123 2.28, F122 2.29", "In109": "O87 2.07, O90 2.15, O119 2.16, O84 2.28, F121 2.21, F125 2.21", "F121": "In109 2.21, In100 2.31, In127 2.43", "In127": "C128 2.16, C132 2.16, C136 2.22, F121 2.43", "C136": "H138 1.09, H139 1.09, H137 1.09, In127 2.22"}, "bader_charges_e": {"In100": 1.96, "In102": 1.94, "In109": 2.01, "F121": -0.81, "In127": 1.29, "C136": -0.39}, "gap_eV": {"r²SCAN+rVV10": 1.19, "HSE06-D3(BJ)": 1.88}, "dipole_e_Å": 0.33}, {"state": "the path's end", "is": "a minimum", "energy_eV": -1.61, "lengths_Å": {"C136–In102": 2.17, "In127–F121": 2.15, "In127–C136": 4.62, "F121–In100": 3.78, "F121–In102": 4.21, "F121–In109": 2.09}, "stiff_vibrations_per_cm": [1419, 1452, 3028, 3113, 3142], "bonded_neighbours_Å": {"In100": "O118 2.10, O112 2.10, O77 2.15, O86 2.22, O90 2.22", "In102": "O85 2.11, O84 2.17, O86 2.18, C136 2.17, F122 2.43, F123 2.47", "In109": "O87 2.06, O119 2.14, O90 2.15, O84 2.16, F121 2.09", "F121": "In109 2.09, In127 2.15", "In127": "F125 2.11, F121 2.15, C132 2.12, C128 2.14", "C136": "H137 1.09, H138 1.09, H139 1.09, In102 2.17"}, "bader_charges_e": {"In100": 1.89, "In102": 1.74, "In109": 1.95, "F121": -0.79, "In127": 1.5, "C136": -0.38}, "gap_eV": {"r²SCAN+rVV10": 2.04, "HSE06-D3(BJ)": 2.96}, "dipole_e_Å": 0.57, "other_bonds_since_the_reactants": "F125–In127 formed, and In109–F125 parted"}, {"state": "the surface after the step", "is": "a minimum", "lengths_Å": {"C136–In102": 2.2}, "stiff_vibrations_per_cm": [1406, 1464, 2970, 3042, 3088], "bonded_neighbours_Å": {"In100": "O118 2.09, O112 2.11, O77 2.15, O90 2.22, O86 2.22", "In102": "O85 2.12, O84 2.18, O86 2.18, C136 2.20, F122 2.39, F123 2.40", "In109": "O87 2.05, O90 2.12, O119 2.13, O84 2.23, F125 2.20", "C136": "H138 1.09, H139 1.10, H137 1.10, In102 2.20"}, "bader_charges_e": {"In100": 1.9, "In102": 1.79, "In109": 1.95, "C136": -0.42}, "gap_eV": {"r²SCAN+rVV10": 2.02, "HSE06-D3(BJ)": 2.98}, "band_edges_from_the_vacuum_eV": {"r²SCAN+rVV10": {"highest_filled": -7.12, "lowest_empty": -5.1}, "HSE06-D3(BJ)": {"highest_filled": -7.81, "lowest_empty": -4.83}}, "dipole_e_Å": 0.17}, {"state": "the leaving gas", "is": "a molecule of InC₂H₆F", "lengths_Å": {"In127–F121": 1.99}, "bonded_neighbours_Å": {"F121": "In127 1.99", "In127": "F121 1.99, C132 2.13, C128 2.13"}, "bader_charges_e": {"F121": -0.77, "In127": 1.41}, "homo_lumo_gap_eV": {"r²SCAN+rVV10": 5.31, "HSE06-D3(BJ)": 6.0}}]}, "structures": {"about": "Positions in Å of the reacting groups and the atoms that hold them, with the vacuum along +z. The minima and saddles are r²SCAN+rVV10's. The slab is periodic in its plane, so two bonded atoms may be printed a cell apart.", "the path's start": "O77 -1.92 3.40 10.92; O84 1.66 0.97 12.31; O85 0.01 -1.94 12.28; O86 -1.67 0.96 12.30; O87 3.33 4.08 12.45; O90 0.25 3.92 12.55; In100 -1.73 3.06 13.08; In102 -0.01 -0.02 13.14; In109 1.92 2.93 13.45; O112 -2.06 5.06 13.69; O118 -3.44 2.26 14.01; O119 3.68 1.84 13.99; F121 0.03 1.86 14.36; F122 -1.65 -0.93 14.30; F123 1.58 -1.00 14.32; F125 2.27 4.73 14.66; In127 -0.18 2.22 16.79; C128 -0.49 4.37 16.52; H129 0.28 4.77 15.86; H130 -1.48 4.59 16.13; H131 -0.38 4.87 17.49; C132 1.85 1.48 17.00; H133 2.11 1.37 18.06; H134 1.95 0.50 16.53; H135 2.59 2.16 16.56; C136 -1.92 0.93 17.01; H137 -1.68 -0.11 16.79; H138 -2.30 0.99 18.03; H139 -2.71 1.29 16.35", "the saddle": "O77 -1.93 3.37 10.95; O84 1.59 0.95 12.41; O85 0.02 -1.93 12.33; O86 -1.60 0.95 12.41; O87 3.36 4.10 12.46; O90 0.29 3.98 12.44; In100 -1.69 3.08 13.11; In102 -0.01 -0.08 13.34; In109 1.91 2.97 13.41; O112 -2.00 5.06 13.76; O118 -3.43 2.24 14.00; O119 3.67 1.85 14.00; F121 0.06 2.40 14.47; F122 -1.82 -1.12 14.28; F123 1.77 -1.10 14.34; F125 2.17 4.82 14.61; In127 0.04 2.46 16.90; C128 -1.80 3.56 17.09; H129 -1.66 4.61 16.85; H130 -2.54 3.14 16.41; H131 -2.18 3.48 18.11; C132 2.12 2.95 17.23; H133 2.41 2.62 18.24; H134 2.74 2.41 16.52; H135 2.30 4.01 17.14; C136 -0.20 0.37 16.18; H137 0.76 0.31 15.65; H138 -0.35 -0.54 16.75; H139 -1.07 0.56 15.55", "the path's end": "O77 -1.95 3.40 10.89; O84 1.64 0.93 12.32; O85 0.01 -1.83 12.36; O86 -1.69 0.97 12.32; O87 3.28 4.20 12.62; O90 0.22 3.83 12.53; In100 -1.82 3.08 13.01; In102 -0.03 0.02 13.37; In109 1.93 2.81 13.33; O112 -2.02 5.04 13.73; O118 -3.47 2.26 14.02; O119 3.73 1.81 13.93; F121 1.26 3.61 15.14; F122 -1.96 -1.09 14.36; F123 1.90 -1.14 14.37; F125 3.07 5.74 15.31; In127 1.56 5.13 16.64; C128 0.03 6.52 16.07; H129 0.47 7.18 15.32; H130 -0.83 5.98 15.67; H131 -0.32 7.13 16.90; C132 2.59 4.02 18.13; H133 1.90 3.45 18.75; H134 3.26 3.33 17.61; H135 3.18 4.68 18.76; C136 -0.05 1.00 15.30; H137 0.95 1.26 15.65; H138 -0.45 0.22 15.95; H139 -0.69 1.88 15.39"}, "notes_on_the_results": {"doubts": ["The path's start lies 0.51 eV above the adsorbed complex. No path up to it was converged, so a higher saddle may lie there.", "The barrier counts from a state in which one of the gas's ligands is also bonded to another metal atom than the reacting one, and so includes its release from there.", "In the adsorbed complex, from which the barrier counts, the gas is bonded to In97 and F126 and not to the reacting site. In r²SCAN+rVV10 0.51 eV of that value is its move from there to the path's start."]}, "run_times": ["search for a molecule's low forms with the learned potential OrbMol-v2, 2 runs (10 to 13 atoms): 16 to 18 s each on 8 vCPUs (AMD EPYC).", "search for the step's paths with the learned potential PET-MAD and D3(BJ) (139 atoms): 5,577 s on 16 vCPUs (AMD EPYC).", "r²SCAN+rVV10 relaxation, with the learned potential PET-MAD choosing the steps, 10 runs (126 to 139 atoms): 103 to 860 s each on 16 vCPUs (AMD EPYC, Intel Xeon, Intel Xeon 6975P-C).", "r²SCAN+rVV10 single point, with a search for lower electronic states, 13 runs (126 to 139 atoms): 194 to 786 s each on 16 vCPUs (AMD EPYC, AMD EPYC 9755, Intel Xeon, Intel Xeon Platinum 8259CL).", "r²SCAN+rVV10 relaxation of a molecule in the DFT code, with the learned potential PET-MAD choosing the steps, 3 runs (10 to 13 atoms): 21 to 37 s each on 8 vCPUs (AMD EPYC).", "r²SCAN+rVV10 single point of a molecule in the DFT code, with a search for lower electronic states, 5 runs (10 to 13 atoms): 27 to 58 s each on 8 vCPUs (AMD EPYC, Intel Xeon).", "r²SCAN+rVV10 search for saddles and their ends in the DFT code, with the learned potential PET-MAD choosing the steps (139 atoms): 6,111 s on 16 vCPUs (AMD EPYC 9755).", "rev-vdW-DF2 single point of a molecule in the DFT code, with a search for lower electronic states, 4 runs (10 to 13 atoms): 19 to 43 s each on 8 vCPUs (AMD EPYC).", "RPBE single point of a molecule in the DFT code, with a search for lower electronic states, 4 runs (10 to 13 atoms): 10 to 28 s each on 8 vCPUs (AMD EPYC).", "HSE06-D3(BJ) single point of a molecule in the DFT code, with a search for lower electronic states, 3 runs (10 to 13 atoms): 25 to 63 s each on 8 vCPUs (AMD EPYC).", "rev-vdW-DF2 single point, with a search for lower electronic states, 3 runs (126 to 129 atoms): 131 to 174 s each on 16 vCPUs (AMD EPYC).", "RPBE single point, with a search for lower electronic states, 3 runs (126 to 129 atoms): 143 to 242 s each on 16 vCPUs (AMD EPYC).", "HSE06-D3(BJ) single point, with a search for lower electronic states, 3 runs (126 to 129 atoms): 31 to 39 s each on one H200.", "rev-vdW-DF2 single points on 4 structures in the DFT code, with a search for lower electronic states (139 atoms): 1,935 s on 16 vCPUs (Intel Xeon).", "RPBE single points on 4 structures in the DFT code, with a search for lower electronic states (139 atoms): 834 s on 16 vCPUs (AMD EPYC).", "HSE06-D3(BJ) single points on 4 structures in the DFT code, with a search for lower electronic states (139 atoms): 154 s on one H100.", "r²SCAN+rVV10 force constants by finite differences in the DFT code, 5 runs (126 to 139 atoms): 571 to 3,868 s each on 16 vCPUs (AMD EPYC, Intel Xeon, Intel Xeon 6975P-C).", "r²SCAN+rVV10 force constants by finite differences in the DFT code, 2 runs (10 to 13 atoms): 63 to 208 s each on 8 vCPUs (AMD EPYC).", "search for bound states with the learned potential PET-MAD and D3(BJ) (139 atoms): 209 s on 16 vCPUs (Intel Xeon).", "ωB97M-V single point, with a search for lower electronic states, 2 runs (126 to 129 atoms): 99 to 111 s each on one H200.", "search for low forms with the learned potential PET-MAD and D3(BJ) (129 atoms): 1,470 s on 16 vCPUs (AMD EPYC).", "r²SCAN+rVV10 relaxation of a molecule in the DFT code, with the learned potential OrbMol-v2 choosing the steps, 2 runs (10 to 13 atoms): 21 to 29 s each on 16 vCPUs (AMD EPYC).", "HSE06-D3(BJ) single point of a molecule in the DFT code, with a search for lower electronic states (13 atoms): 15 s on one H200.", "ωB97M-V single point of a molecule in the DFT code, with a search for lower electronic states, 2 runs (10 to 13 atoms): 16 to 29 s each on one H200.", "a run of the DFT code that needed more memory (10 atoms): 86 s on 8 vCPUs (AMD EPYC)."]}